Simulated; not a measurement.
{"formula": "BaLaAuSeS2", "space_group": "Cmcm", "property": "point defect", "of": {"defect": "F on Se's site"}, "method": {"name": "r²SCAN+rVV10 supercell at one k-point, searched from several starting structures in PBEsol, corrected for its size, and set against HSE06's band edges", "program": "VASP 6.6.1, with our DFT code for the band edges and the permittivity, and pydefect 0.10.1 for the correction"}, "notes": ["Charges from +1 to −1 were calculated, in a supercell of 60 atoms whose images lie 10.9 Å apart. There, at one mean-value k-point, away from Γ, VASP relaxed twelve defect structures with PBEsol, and then, with r²SCAN+rVV10, the best at each charge that the defect held. A relaxation stops, often at its first step in the second functional, once it is predicted to gain under 4 meV more in the first or 8 meV in the second, and that gain is counted. One that runs out of steps may have up to 50 meV left. The size correction (after Kumagai and Oba) uses a static permittivity of 12.2 to 19.1 by axis.", "F₂ is taken as no richer than at 1000 K and 1 bar, and all else is at 0 K.", "The remaining notes are on the crystal's structure and ground state.", "The gap in r²SCAN+rVV10 is typically 20 to 30% too narrow, by our tests."], "caution": "Some of these results are doubtful; see the notes after them.", "structure": {"cell": {"a": 4.231, "b": 13.939, "c": 10.941}, "sites": [["Ba", "4c", 0, 0.2414, 0.25], ["La", "4a", 0, 0, 0], ["Au", "4c", 0, 0.5334, 0.25], ["Se", "4c", 0, 0.9139, 0.25], ["S", "8f", 0, 0.3636, 0.5637]], "relaxed_in": "r²SCAN+rVV10", "starting_structure": "a calculated one from the Open Quantum Materials Database"}, "values": {"host_band_gap_eV": 2.43, "stable_charges": [1, -1], "transition_levels": [{"charges": "+1/-1", "above_valence_band_eV": 1.35, "below_conduction_band_eV": 1.08}], "formation_energy_with_fermi_level_at_valence_band_top_eV": {"+1": 0.7, "0": 2.31, "-1": 3.41}, "formation_energy_with_fermi_level_in_mid_gap_eV": 1.92, "growth_for_these_energies": {"favours_the_defect": "most", "chemical_potentials_from_elements_at_0_K_eV": {"F": -4.33, "Se": -0.22}, "in_equilibrium_with": ["the phases into which the crystal would decompose, in its place", "elemental Au", "solid BaSe from the Materials Project", "solid LaS₂ from the Materials Project", "solid BaAu₂S₂", "solid BaLa₂S₄ from the Materials Project", "solid LaSF from the Materials Project"]}, "capture_of_a_carrier": {"charge_before": 0, "captures": "electron", "zero_phonon_line_eV": 1.33, "relaxation_energy_eV": 0.9, "mean_phonon_energy_meV": 16, "huang_rhys_factor": null, "classical_barrier_to_nonradiative_capture_eV": 0.05, "emission_peak_if_radiative_eV": null, "emission_width_at_300_K_eV": null}}, "ground_state": {"method": "r²SCAN+rVV10", "program": "our DFT code", "energy_above_hull_meV_per_atom": 44, "magnetic_order": "none"}, "notes_on_the_results": {"notes": ["Aligned by the mean electrostatic potential, HSE06's valence-band top lies 0.32 eV below r²SCAN+rVV10's, and its conduction-band bottom 0.16 eV above r²SCAN+rVV10's, whose gap is 1.95 eV with the supercell's settings. These values leave out spin–orbit coupling, which narrows the ground state's gap by 0.02 eV. Unless it is said below, a deep level stays put while those edges move, so its depth changes by that edge's shift.", "The level (+1/−1) takes more than one electron at once (negative U), and there the charge 0 lies 0.25 eV higher.", "At a charge of +1, it has 1 La at 2.42 Å and 2 Ba at 2.73 Å, where Se had 2 Au at 2.69 Å, 2 La at 2.99 Å and 2 Ba at 3.20 Å (of which 1 La is now 3.89 Å away and 2 Au are now 3.39 Å away), and lies 0.8 Å off the site. At a charge of −1, it has 1 La at 2.43 Å and 2 Ba at 2.55 to 2.57 Å, where Se had 2 Au at 2.69 Å, 2 La at 2.99 Å and 2 Ba at 3.20 Å (of which 1 La is now 4.69 Å away and 2 Au are now 3.19 Å away), and lies 1.5 Å off the site, and one Au atom has moved 1.0 Å towards the defect's site.", "These energies put the crystal 44 meV per atom above its competing phases of other formulas, so it is taken as level with them, which narrows the chemical potentials' range or fixes them.", "At a charge of 0 the defect can capture an electron from the conduction-band bottom, which frees 1.33 eV. The atoms then move, by 17.0 amu^½ Å in mass-weighted distance, and give 0.90 eV to phonons, so the emission peaks at 0.43 eV. Of that relaxation, 0.13 eV is the correction for the cell's size, mostly for the ions' polarisation beyond it. The motion and its forces are only those within the cell. By the forces that set off that motion, the phonons' mean energy is 16 meV, and so the Huang–Rhys factor is 58. That makes the band 0.28 eV wide at half its height in the cold, and 0.52 eV at 300 K. The two states' parabolas cross 0.05 eV up, which is the classical barrier to capture without light. Any error in HSE06's gap passes into these energies. This capture is at the level (0/−1), 1.10 eV above the valence-band top and 1.33 eV below the conduction-band bottom. That isn't among the levels above, since the state at a charge of 0 misses being stable by 0.25 eV where it comes nearest. In that state, with one unpaired electron and 54% of the atoms' spin on one Au and two S, it has 1 La at 2.41 Å and 2 Ba at 2.59 to 2.65 Å, where Se had 2 Au at 2.69 Å, 2 La at 2.99 Å and 2 Ba at 3.20 Å (of which 1 La is now 4.15 Å away and 2 Au are now 3.22 to 3.53 Å away), and lies 1.1 Å off the site. Stiff modes rule the phonons' mean energy, and far softer ones the atoms' motion, so that Huang–Rhys factor can't be trusted. By these energies so much of what the capture frees goes to phonons that it would hardly give light, so its peak and width are only for information. In our tests in GaN, this method's emission peaks were 0.15 to 0.9 eV too low.", "Much of the conduction-band bottom lies on La, whose 4f levels r²SCAN+rVV10 misplaces, so the defect's levels are less sure than usual.", "Only the nearest neighbours are listed, so longer bonds may be left out. HSE06 often makes so wide a gap too narrow, by a few tenths of an eV or, in the widest, by over 2 eV, so levels may lie further from one edge or both than is given, and one just inside the true gap may be missed. The edges' error also passes into the formation energies of charged states, and of those with a shallow or localised carrier."], "on_the_method": {"known_error": "Twenty donors' levels were 0.15 eV from measured ones on average, but the seven deeper than 0.1 eV were 0.4 off and the worst 1.4; formation energies were 0.5 eV off for Schottky and Frenkel pairs, nearly all in halides, and a like calculation of neutral oxygen vacancies was 0.8 eV off."}}, "run_times": {"this_property": ["Our DFT code, r²SCAN single point, 2 runs (12 atoms): 14 s (48 k-points) and 22 s (144 k-points) on 4 vCPUs (AMD EPYC).", "Our DFT code, r²SCAN single point with band energies (12 atoms, 48 k-points, bands at 52 k-points): 9 s on 16 vCPUs (AMD EPYC).", "Our DFT code, r²SCAN single point with band energies, 2 runs (12 atoms, 48 k-points, bands at 8 k-points): 10 to 19 s each on 4 vCPUs (AMD EPYC).", "Our DFT code, HSE06 single point with band energies (12 atoms, 48 k-points, bands at 2 k-points): 3.4 min on 16 vCPUs (AMD EPYC).", "Our DFT code, r²SCAN single point with band energies (12 atoms, 81 k-points, bands at 4 k-points): 12 s on 4 vCPUs (AMD EPYC).", "Our DFT code, r²SCAN DFPT Γ-point phonons, permittivity and Born charges with their ground state (12 atoms, 81 k-points, further k-points of its own for the field's response): 57 s on 16 vCPUs (AMD EPYC).", "pydefect, finite-size charge corrections, 13 runs: 2 to 3 s each on 4 vCPUs, summing to 28 s.", "Its runs, timed or not, include those on the perfect crystal, and any on an element, but not those behind its hull of competing phases."]}}